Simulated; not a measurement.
{"material": "amorphous SiO₂/largely crystalline HfO₂ with an oxide layer of 75% Ho and 25% Ti", "family": "dipole layers between amorphous silica and largely crystalline hafnia", "design": {"dopant": "Ti", "codopant": "Ho", "share": 75}, "added_cations_1e14_per_cm2": {"Ho": 5.44, "Ti": 1.81}, "method": "Learned potentials made this structure. NEP89 quenched the two films, and PET-MAD relaxed them, and then, with every mass set to 25 u, melted the middle of the stack at 5000 K, held it at 3200 K for 4.5 ps, cooled it to 1400 K in 9 ps and then to 100 K, and relaxed it. r²SCAN in our DFT code at 500 eV (PAW, Γ point, dipole correction) then relaxed it for up to 12 steps, towards 0.12 eV/Å. Atoms tagged 0 stayed where the potentials put them, and those tagged 2 moved as one body. The undoped stacks' and crystalline oxides' values were calculated beforehand in our DFT code, with the same PAW files. A threshold shift is the vacuum step of a blank, which is the same stack with a layer of HfO₂, less this stack's. The learned potential is poor for open 4f shells, so it melted Y in place of Ho, and only the DFT relaxation tells the two apart. There Ho is trivalent, with its 4f electrons held in the core, so their levels are left out of the gap.", "check_against_measurements": {"summary": "This method missed its check against measured shifts twice. At first, against the stack with no layer, only three of La, Al, Y, Mg and Sc had the right sign, where four were asked. The blank was brought in after that, and Ti, Ta, Sr and three lanthanides were tried, the last with Y standing in for them in the melt. Differences between layers were then 0.32 V off (root mean square), where 0.25 was allowed and predicting no change gives 0.44. Against the blank, ten of the 11 shifts were too negative, and two of the three measured as positive weren't reproduced. The most negative shift was about twice the largest reported for it, and for the four new elements with negative measured shifts, differences were no better than predicting none. So the check supports a large change's direction, and not its size. Most measured doses are unknown, and two values are inferred from abstracts. The other elements, and the gap, thickness and energy, are unchecked.", "properties": {"threshold shift": {"bar": "missed, with differences between layers 0.32 V off, where 0.25 was allowed and predicting no change gives 0.44, and two of three measured positive shifts not reproduced", "least_change_taken_as_resolved": "0.75 V"}}}, "limits": "There is no silicon channel, gate metal or fixed charge, and the layer was put at the interface by hand. The potentials have no explicit long-range electrostatics. PET-MAD's energies favour large dipoles more than r²SCAN's do, so it probably exaggerates differences between layers. The slab's free faces can set its gap. The melt's height is fixed by an assumed volume for each oxide, which the added thickness mostly repeats.", "caution": "Some of these results are doubtful; see the notes after them.", "zero_of_the_shifts": "The blank only adds HfO₂ to HfO₂, which should shift nothing, yet its vacuum step lies 0.26 ± 0.05 V from that of the stack with no layer, for an unknown cause. So the zero of these shifts is unsure by about that much, and those from the blank were mostly more negative than the measured ones. This layer's mean shift is negative from the blank and positive from the stack with no layer, so the calculation doesn't show which way it moves a threshold.", "cells": 127, "threshold_shift_V": {"mean": -0.199, "standard_error": 0.074}, "added_thickness_angstrom": {"mean": 2.443, "standard_error": 0.024}, "slab_gap_r2SCAN_plus_HSE06_opening_eV": {"mean": 4.509, "standard_error": 0.054}, "energy_per_cation_from_crystalline_oxide_eV": {"mean": -0.043, "standard_error": 0.028}, "single_cells_shifts_V": [-0.02, -1.93, -2.14, -0.62, -0.45, 0.79, 0.74, -0.13, -0.15, -1.64, -0.45, -0.95, -0.68, -2.96, -1.21, 0.75, -1.08, -1.76, 0.19, 0.68, -0.38, 0.91, 0.28, -0.03, 0.06, -0.49, -0.81, -0.12, -0.23, 0.29, -0.24, -1.74, -0.91, 0.02, -0.21, -0.11, -0.3, -0.27, -0.46, -1.02, -1.1, 0.47, -0.72, 0.74, -0.9, 0.13, -0.53, 0.63, 0.69, -0.03, 0.75, -0.12, -0.29, 1.18, 1.56, -0.77, -0.68, 0.27, 0.23, 1.81, 0.33, -0.72, -0.54, -0.04, 0.75, 0.63, 0.83, 0.27, -0.94, 0.4, 0.2, 0.82, 2.62, -0.17, -0.37, -1.49, 0.24, 0.09, -0.24, -0.49, -0.71, 0.82, 0.4, -0.97, -1.0, 0.46, 0.83, -0.69, -0.48, 0.08, -0.6, -0.56, 0.6, -0.36, 0.26, 0.5, 0.3, -0.88, 0.37, -0.47, -0.78, 0.27, -2.2, 0.57, -0.41, 0.08, -0.64, -0.12, -0.38, 0.61, -0.59, -1.71, -0.17, -1.22, 1.5, -0.15, -0.92, -0.36, -0.51, -1.51, 0.7, 0.51, -0.67, -0.96, -0.15, -0.22, -0.47], "report": "Means over 127 cells, each ± its standard error. Learned potentials melted, quenched and relaxed them, and r²SCAN relaxed their middles further.\nLeft out: 1 because the gap was under 0.2 eV.\nThreshold shift from the blank: −0.20 ± 0.07 V. Single cells scatter by 0.83 V, with quartiles of −0.68, −0.21 and +0.31 V.\nThat is a dipole of −0.07 ± 0.03 D for each added cation, counted positive where the hafnia's side is positive.\nFrom the stack with no layer, the shift would be +0.06 ± 0.08 V. The check against measurements didn't settle which zero is better. The two zeros give opposite signs here.\nFormal ionic charges on the same atoms, with no electronic screening, would give −0.12 ± 0.30 V from the blank.\nIn 4 of the cells, HSE06 at fixed atoms moves the shift by −0.06 ± 0.03 V. That isn't included.\nNo measured shift was compared for Ho.\nMeasured with Ti alone, in other stacks: about +0.25 V for 1 nm of its oxide (Maeng et al., Applied Physics Letters 96, 082905, 2010).\nHo: effective coordination number 5.2, with Ho–O bonds of 2.25 Å. Of its oxygens, 42% also bind Si and 58% Hf. Its depths have a standard deviation of 1.9 Å.\nTi: effective coordination number 4.2, with Ti–O bonds of 1.86 Å. Of its oxygens, 31% also bind Si and 53% Hf. Its depths have a standard deviation of 1.8 Å.\nAgainst the stack with no layer, Si–O–Si bridges change by −2.1 ± 0.2 a cell, and oxygens on just one Si by +4.4 ± 0.4. Against the blank, whose HfO₂ itself opens about two bridges, they change by −0.1 ± 0.2 and +0.4 ± 0.4.\nThickness added to the stack with no layer: +2.44 ± 0.02 Å. The melt was held 2.60 Å taller, by an assumed 35.8 Å³ for each added cation with its oxygen, so this thickness mostly repeats an input.\nGap of the whole slab: 4.51 ± 0.05 eV, against 5.10 in the blank. It is r²SCAN's mean of 3.33 eV, plus the 1.18 eV that HSE06 adds in 4 of the cells.\nIn r²SCAN the highest filled state lies 95% on O, with 26% in the two unmelted outer layers. In r²SCAN the lowest empty state lies 71% on Ti, 22% on O, with 2% in the two unmelted outer layers. A state's shares are as our DFT code divides it among the atoms, and another division would give other shares.\nEnergy to take in a cation from Ho₂O₃ (space group 206, relaxed in r²SCAN in VASP) and TiO₂ (space group 136, relaxed in r²SCAN in VASP): −0.04 ± 0.03 eV. It includes what the fast quench leaves in the glass.\nThe learned potential is poor for open 4f shells, so it melted Y in place of Ho, and only the DFT relaxation tells the two apart. There Ho is trivalent, with its 4f electrons held in the core, so their levels are left out of the gap.\nr²SCAN's root mean square force on the melted atoms was 0.20 eV/Å before it relaxed them. The largest force left in a cell has a median of 0.10 eV/Å, and is at most 2.34.", "notes_on_the_results": {"known_limit": "Where our DFT code holds a lanthanide's 4f shell in the core, it uses pslibrary's PAW files with an added f projector. That projector was set by agreement with VASP, so a repeat in VASP isn't wholly independent. "}, "run_times": ["melt and quench of 2 cells with the learned potential PET-MAD, 64 runs (165 atoms): 2,099 to 6,058 s each on 4 vCPUs (AMD EPYC, Intel Xeon).", "r²SCAN relaxation in our DFT code, 128 runs (165 atoms): 140 to 911 s each on 16 vCPUs (AMD EPYC, Intel Xeon).", "HSE06 single point in our DFT code, 4 runs (165 atoms): 481 to 736 s each on 16 vCPUs (AMD EPYC)."]}